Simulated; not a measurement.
{"material": "amorphous Ta₀.₉Y₀.₁O₂.₄ on monolayer WS₂", "family": "amorphous insulators on monolayer channels", "design": {"channel": "WS2", "host": "Ta", "guest": "Y", "share": 0.1, "nitrogen": 0}, "what": "one periodic stack of amorphous Ta₀.₉Y₀.₁O₂.₄ and monolayer WS₂, with two interfaces", "formula": "Ta29W12Y3H8O81S24", "method": "A stack is periodic, with one perfect trigonal prismatic sheet of 12 formula units between the two faces of a film of the insulator. The film was melted and quenched alone by the learned potential PET-MAD, with every mass set to 25 u, and four hydrogens on each face, which extra anions balance (two H₂O in an oxide). Restraints kept it within 21 Å, the anions apart, and each hydrogen on an anion near its face. That potential, with D3's dispersion, laid the sheet on the film and set the stack's height. Then r²SCAN+rVV10 relaxed its atoms for up to about eight steps at Γ, and r²SCAN at one other k-point lined up the sheet and the film's middle by the potentials at their atoms. The insulator's edges are medians over 6 cells of the glass alone, which PET-MAD quenched and r²SCAN relaxed. They are from PBE0 with 1/ε∞ of exact exchange, in one snapshot of PET-MAD's zero-point and 300 K vibrations. The sheet is cut from the 2H crystal, as r²SCAN+rVV10 relaxes that. Its edges are the free sheet's in HSE06, each moved as spin–orbit coupling moves r²SCAN's. The code is our DFT code, but for the crystal, the spin–orbit shifts and the glass's ε∞, which are VASP's.", "check_against_measurements": {"summary": "This method failed its check, against 20 barriers for holes by photoemission on MoS₂ and WS₂ of one or more layers. A change of insulator was 1.31 eV off (root mean square), where 0.5 was allowed and predicting no change gives 1.28. The values were 1.0 eV off, and the worst, one each of TiO₂ and ZnO, 2.5 eV. Three changes of channel on silica were 0.95 eV off, against 0.57. Six conduction edges by internal photoemission were from 0.4 eV too low to 1.4 eV too high. These figures are from before hydrogen was tethered to the anions in the melt. The channel's gap, which the barrier for electrons subtracts, is unchecked, as are the density, the permittivity and the bonds.", "properties": {}}, "caveats": ["The barriers rest on the dipoles of the film's faces, which the potential and the assumed amount of hydrogen set, and the standard errors leave that out. The potential feels no long-range field, and nothing keeps a film unpolarised. So a stack's barriers are for the film's middle, between faces whose own can differ by 2 eV. An insulator that is grown on a sheet may meet it quite differently, and its screening of the sheet's gap isn't included.", "A stack has a gap if r²SCAN gives it over 0.3 eV at its one k-point. The others are averaged in, and the mean is unsound if they are the majority.", "By our own rule, a cell is partly crystallised if its cations' strongest Bragg peak is over half a perfect crystal's. Glassy ones have 0.15 to 0.4 of it, and some lie between.", "The hybrid's gaps of these glasses can miss those of real films by about 2 eV either way. Silica's is 9.9 eV against a measured 8.9 (Afanas'ev and Stesmans, 2000).", "The quick quench leaves defects in some films, such as molecules of water, or silicon with under four anions."], "this_stack": {"electron_barrier_ev": 0.293, "hole_barrier_ev": 3.183, "r2scan_gap_at_one_k_point_ev": 1.965}, "mean_of_all_stacks": {"electron_barrier_ev": 0.688, "hole_barrier_ev": 2.789, "percent_with_a_gap": 100.0}, "partly_crystallised": false, "strongest_bragg_peak_of_the_cations": 0.251, "closest_pair_across_without_hydrogen": {"atoms": "S–O", "angstrom": 3.03}, "hydrogens_on_no_anion": 0, "oxygens_with_two_or_more_hydrogens": 1, "quench_ps": 13.8, "structure_from_learned_potential": {"lattice_angstrom": [[10.97, 0.0, 0.0], [-5.485, 9.5, 0.0], [0.0, 0.0, 26.569]], "sites_fractional": [["W", 0.1576, 0.652, 0.0618], ["S", 0.8242, 0.3192, 0.0024], ["S", 0.823, 0.3184, 0.1184], ["W", 0.3236, 0.9853, 0.0618], ["S", 0.9921, 0.6532, 0.003], ["S", 0.9904, 0.6517, 0.1204], ["W", 0.1575, 0.1523, 0.0615], ["S", 0.8245, 0.8197, 0.0036], ["S", 0.8247, 0.8201, 0.1202], ["W", 0.3245, 0.486, 0.0615], ["S", 0.9914, 0.1517, 0.0025], ["S", 0.9909, 0.1533, 0.1201], ["W", 0.4906, 0.819, 0.0615], ["S", 0.158, 0.4862, 0.0025], ["S", 0.1573, 0.4852, 0.12], ["W", 0.4908, 0.3196, 0.0614], ["S", 0.1566, 0.9841, 0.0036], ["S", 0.1574, 0.9862, 0.1207], ["W", 0.6572, 0.6524, 0.0619], ["S", 0.324, 0.3189, 0.0028], ["S", 0.3243, 0.3192, 0.1203], ["W", 0.824, 0.9866, 0.0615], ["S", 0.4914, 0.6525, 0.0028], ["S", 0.4911, 0.6528, 0.1206], ["W", 0.6561, 0.1509, 0.0609], ["S", 0.3234, 0.819, 0.003], ["S", 0.3238, 0.8191, 0.1206], ["W", 0.8243, 0.4867, 0.061], ["S", 0.4892, 0.1522, 0.0027], ["S", 0.4909, 0.153, 0.1201], ["W", 0.9912, 0.8187, 0.062], ["S", 0.6575, 0.4866, 0.0026], ["S", 0.6582, 0.4862, 0.1202], ["W", 0.9916, 0.3189, 0.0609], ["S", 0.6573, 0.985, 0.0024], ["S", 0.6573, 0.9862, 0.1201], ["O", 0.6713, 0.7692, 0.4021], ["O", 0.7964, 0.639, 0.459], ["O", 0.9477, 0.2156, 0.4871], ["O", 0.0068, 0.7421, 0.3935], ["O", 0.555, 0.2293, 0.344], ["Ta", 0.2876, 0.0714, 0.8563], ["Y", 0.0032, 0.4958, 0.5863], ["O", 0.4264, 0.0836, 0.5593], ["O", 0.3902, 0.8573, 0.5054], ["O", 0.1079, 0.3714, 0.5974], ["Ta", 0.8124, 0.8758, 0.2796], ["O", 0.0644, 0.8085, 0.7304], ["O", 0.9049, 0.0696, 0.2595], ["O", 0.5632, 0.9833, 0.8095], ["O", 0.6733, 0.8851, 0.3175], ["O", 0.5422, 0.4287, 0.7457], ["O", 0.686, 0.0913, 0.5956], ["Ta", 0.2706, 0.3939, 0.6244], ["Ta", 0.979, 0.6047, 0.73], ["O", 0.5349, 0.4199, 0.4638], ["O", 0.0305, 0.6781, 0.2504], ["O", 0.0428, 0.6191, 0.6571], ["O", 0.3969, 0.5388, 0.5787], ["Ta", 0.6231, 0.4326, 0.6818], ["O", 0.5931, 0.9768, 0.7013], ["O", 0.1973, 0.3926, 0.4021], ["Ta", 0.1157, 0.0174, 0.6105], ["Ta", 0.3605, 0.3103, 0.774], ["Ta", 0.1107, 0.3888, 0.4611], ["O", 0.3876, 0.6704, 0.379], ["Ta", 0.2927, 0.508, 0.3341], ["O", 0.1855, 0.2523, 0.4797], ["O", 0.1453, 0.5923, 0.331], ["Y", 0.7376, 0.1668, 0.4587], ["O", 0.7246, 0.7597, 0.2303], ["Ta", 0.9841, 0.6444, 0.4572], ["O", 0.4837, 0.4826, 0.6531], ["O", 0.8533, 0.5124, 0.3335], ["O", 0.0997, 0.8379, 0.5969], ["O", 0.7366, 0.5945, 0.6392], ["O", 0.8547, 0.6922, 0.9022], ["O", 0.4323, 0.0372, 0.884], ["O", 0.5019, 0.6825, 0.4832], ["O", 0.2219, 0.5264, 0.5064], ["Ta", 0.3855, 0.7008, 0.5337], ["Ta", 0.4543, 0.892, 0.7542], ["Ta", 0.6063, 0.6362, 0.6058], ["Ta", 0.752, 0.3249, 0.3539], ["O", 0.349, 0.9899, 0.7532], ["O", 0.7947, 0.3606, 0.6101], ["O", 0.9777, 0.435, 0.22], ["O", 0.9705, 0.0542, 0.3544], ["Ta", 0.0426, 0.6762, 0.3199], ["O", 0.9109, 0.6109, 0.7965], ["O", 0.4237, 0.8861, 0.6226], ["O", 0.3758, 0.0989, 0.4517], ["Ta", 0.694, 0.743, 0.4689], ["O", 0.6839, 0.6385, 0.5393], ["O", 0.8939, 0.5361, 0.519], ["Ta", 0.6049, 0.9276, 0.6334], ["Ta", 0.2774, 0.5752, 0.7469], ["Ta", 0.0239, 0.0711, 0.5001], ["O", 0.3999, 0.4285, 0.3486], ["O", 0.4282, 0.2629, 0.8306], ["O", 0.6737, 0.2697, 0.5162], ["O", 0.2922, 0.4353, 0.7864], ["O", 0.5785, 0.3884, 0.5691], ["Ta", 0.2243, 0.7942, 0.6395], ["Ta", 0.6154, 0.2306, 0.5895], ["Y", 0.3528, 0.2923, 0.4171], ["O", 0.4617, 0.9362, 0.3362], ["O", 0.299, 0.7293, 0.8004], ["O", 0.5584, 0.7904, 0.5725], ["Ta", 0.1923, 0.0101, 0.7247], ["O", 0.2302, 0.6785, 0.5834], ["O", 0.0769, 0.5177, 0.7521], ["O", 0.1348, 0.7916, 0.4863], ["O", 0.2198, 0.1193, 0.9064], ["O", 0.8161, 0.2583, 0.2936], ["O", 0.3811, 0.6, 0.274], ["O", 0.0299, 0.5027, 0.4394], ["O", 0.1848, 0.8794, 0.331], ["Ta", 0.9388, 0.1921, 0.3171], ["O", 0.2818, 0.7511, 0.7028], ["O", 0.7419, 0.353, 0.4233], ["O", 0.2514, 0.2172, 0.6101], ["O", 0.9328, 0.8223, 0.3146], ["O", 0.5958, 0.9672, 0.427], ["O", 0.2498, 0.47, 0.6868], ["Ta", 0.3096, 0.9846, 0.5055], ["O", 0.0482, 0.0073, 0.6753], ["O", 0.3816, 0.0759, 0.2592], ["O", 0.2679, 0.9893, 0.6594], ["O", 0.8928, 0.871, 0.8134], ["Ta", 0.6773, 0.4529, 0.5077], ["O", 0.1975, 0.1001, 0.7906], ["O", 0.1155, 0.3388, 0.3074], ["Ta", 0.5474, 0.8475, 0.373], ["O", 0.8184, 0.9278, 0.4885], ["O", 0.9778, 0.0375, 0.5711], ["O", 0.6761, 0.7989, 0.6479], ["O", 0.7959, 0.4675, 0.7121], ["O", 0.0462, 0.9799, 0.4396], ["O", 0.8495, 0.218, 0.3807], ["O", 0.5473, 0.2512, 0.6559], ["O", 0.2994, 0.2185, 0.7111], ["O", 0.1492, 0.87, 0.8471], ["Ta", 0.9497, 0.7639, 0.8396], ["O", 0.1681, 0.0318, 0.5279], ["O", 0.2487, 0.1113, 0.361], ["Ta", 0.3813, 0.0523, 0.3233], ["O", 0.4665, 0.7169, 0.745], ["Ta", 0.0632, 0.9491, 0.3702], ["H", 0.4631, 0.6184, 0.2548], ["H", 0.0163, 0.5924, 0.2317], ["H", 0.9248, 0.3932, 0.1896], ["H", 0.9141, 0.376, 0.2468], ["H", 0.2285, 0.7447, 0.8164], ["H", 0.8061, 0.73, 0.921], ["H", 0.5354, 0.0063, 0.8418], ["H", 0.4676, 0.0652, 0.9178]]}, "structure_after_r2scan": {"lattice_angstrom": [[10.97, 0.0, 0.0], [-5.485, 9.5, 0.0], [0.0, 0.0, 26.569]], "sites_fractional": [["W", 0.1498, 0.6334, 0.0638], ["S", 0.8159, 0.2997, 0.0045], ["S", 0.8155, 0.2992, 0.1219], ["W", 0.3156, 0.9662, 0.0643], ["S", 0.9835, 0.6338, 0.0048], ["S", 0.9828, 0.633, 0.1228], ["W", 0.1499, 0.1332, 0.0639], ["S", 0.816, 0.8009, 0.0059], ["S", 0.817, 0.8009, 0.1231], ["W", 0.3168, 0.4667, 0.0639], ["S", 0.9835, 0.1331, 0.0046], ["S", 0.9837, 0.1344, 0.123], ["W", 0.483, 0.8, 0.0643], ["S", 0.1505, 0.4671, 0.0046], ["S", 0.1503, 0.4667, 0.1225], ["W", 0.4831, 0.3006, 0.064], ["S", 0.1491, 0.9656, 0.0052], ["S", 0.1495, 0.9667, 0.1234], ["W", 0.6494, 0.6333, 0.0644], ["S", 0.3165, 0.3002, 0.0049], ["S", 0.3165, 0.2999, 0.1231], ["W", 0.8165, 0.9678, 0.0642], ["S", 0.4835, 0.6338, 0.0051], ["S", 0.4828, 0.6331, 0.1234], ["W", 0.6489, 0.1324, 0.0637], ["S", 0.3166, 0.8003, 0.005], ["S", 0.3158, 0.7997, 0.1233], ["W", 0.8163, 0.4672, 0.0635], ["S", 0.4821, 0.1329, 0.0051], ["S", 0.4829, 0.1334, 0.1229], ["W", 0.9834, 0.8001, 0.0642], ["S", 0.6495, 0.4674, 0.0048], ["S", 0.65, 0.4666, 0.1232], ["W", 0.9835, 0.3, 0.0634], ["S", 0.6493, 0.9661, 0.0049], ["S", 0.6496, 0.967, 0.1233], ["O", 0.6711, 0.7696, 0.4012], ["O", 0.7982, 0.6426, 0.458], ["O", 0.9497, 0.2186, 0.4869], ["O", 0.0087, 0.7468, 0.3927], ["O", 0.5508, 0.237, 0.3494], ["Ta", 0.289, 0.0787, 0.8553], ["Y", 0.0086, 0.4981, 0.5859], ["O", 0.4274, 0.0868, 0.5576], ["O", 0.3873, 0.8556, 0.5055], ["O", 0.1136, 0.3732, 0.6003], ["Ta", 0.8119, 0.8855, 0.2813], ["O", 0.0711, 0.8174, 0.7265], ["O", 0.9058, 0.077, 0.2583], ["O", 0.5702, 0.0006, 0.8082], ["O", 0.6921, 0.9212, 0.3222], ["O", 0.5462, 0.4271, 0.7439], ["O", 0.6878, 0.0934, 0.5931], ["Ta", 0.2776, 0.3959, 0.6262], ["Ta", 0.9851, 0.6124, 0.729], ["O", 0.5366, 0.4268, 0.462], ["O", 0.0252, 0.6793, 0.2507], ["O", 0.0476, 0.6253, 0.6556], ["O", 0.3994, 0.5418, 0.5799], ["Ta", 0.631, 0.4344, 0.6807], ["O", 0.5989, 0.9873, 0.6996], ["O", 0.2095, 0.4077, 0.4024], ["Ta", 0.1243, 0.0238, 0.6075], ["Ta", 0.3623, 0.3185, 0.7723], ["Ta", 0.1155, 0.3919, 0.4608], ["O", 0.3942, 0.676, 0.3746], ["Ta", 0.2919, 0.5112, 0.3313], ["O", 0.1857, 0.2532, 0.4773], ["O", 0.1467, 0.5988, 0.331], ["Y", 0.7403, 0.1705, 0.4591], ["O", 0.7019, 0.7616, 0.2375], ["Ta", 0.9844, 0.6447, 0.4557], ["O", 0.4903, 0.4823, 0.6518], ["O", 0.8542, 0.5173, 0.3349], ["O", 0.1103, 0.8445, 0.5931], ["O", 0.7415, 0.5979, 0.6378], ["O", 0.8613, 0.705, 0.9001], ["O", 0.438, 0.0507, 0.8819], ["O", 0.499, 0.6804, 0.4822], ["O", 0.2196, 0.5252, 0.5083], ["Ta", 0.3872, 0.7016, 0.5339], ["Ta", 0.4621, 0.9068, 0.7531], ["Ta", 0.61, 0.6388, 0.6052], ["Ta", 0.7496, 0.3316, 0.356], ["O", 0.3549, 0.0026, 0.7502], ["O", 0.7974, 0.3636, 0.6088], ["O", 0.9746, 0.4345, 0.2241], ["O", 0.9722, 0.0615, 0.3535], ["Ta", 0.0428, 0.681, 0.3199], ["O", 0.9135, 0.624, 0.7933], ["O", 0.428, 0.8923, 0.6217], ["O", 0.3772, 0.0981, 0.4498], ["Ta", 0.6928, 0.7431, 0.4681], ["O", 0.6836, 0.6394, 0.538], ["O", 0.895, 0.5388, 0.5182], ["Ta", 0.6087, 0.932, 0.6323], ["Ta", 0.2862, 0.5885, 0.7467], ["Ta", 0.0225, 0.0737, 0.4989], ["O", 0.3975, 0.4291, 0.3446], ["O", 0.4255, 0.2727, 0.8302], ["O", 0.6759, 0.271, 0.5155], ["O", 0.3003, 0.4478, 0.7859], ["O", 0.5817, 0.3894, 0.5669], ["Ta", 0.2288, 0.8008, 0.6387], ["Ta", 0.6175, 0.2327, 0.5884], ["Y", 0.3569, 0.3008, 0.4143], ["O", 0.4626, 0.9435, 0.3389], ["O", 0.3077, 0.7454, 0.7997], ["O", 0.562, 0.7944, 0.5711], ["Ta", 0.1956, 0.0189, 0.7221], ["O", 0.2354, 0.6802, 0.5844], ["O", 0.0855, 0.5295, 0.7526], ["O", 0.1339, 0.7922, 0.4849], ["O", 0.2132, 0.1173, 0.9049], ["O", 0.8017, 0.2567, 0.2959], ["O", 0.375, 0.5982, 0.2703], ["O", 0.0335, 0.5046, 0.4389], ["O", 0.1849, 0.8856, 0.3299], ["Ta", 0.9299, 0.194, 0.3164], ["O", 0.288, 0.7601, 0.7023], ["O", 0.7473, 0.3669, 0.4263], ["O", 0.2604, 0.2218, 0.6063], ["O", 0.9318, 0.8276, 0.3143], ["O", 0.5961, 0.9679, 0.4298], ["O", 0.2644, 0.4862, 0.6866], ["Ta", 0.3097, 0.9858, 0.5041], ["O", 0.053, 0.0135, 0.6717], ["O", 0.3912, 0.0876, 0.2609], ["O", 0.2736, 0.9977, 0.6573], ["O", 0.9042, 0.8855, 0.8103], ["Ta", 0.68, 0.4538, 0.5048], ["O", 0.2029, 0.1089, 0.788], ["O", 0.1071, 0.3424, 0.3093], ["Ta", 0.5513, 0.8558, 0.3738], ["O", 0.8167, 0.9281, 0.4883], ["O", 0.9817, 0.0432, 0.5699], ["O", 0.6749, 0.7999, 0.6478], ["O", 0.8042, 0.4695, 0.7106], ["O", 0.0428, 0.9811, 0.4384], ["O", 0.8486, 0.2262, 0.3823], ["O", 0.5505, 0.2527, 0.6548], ["O", 0.2929, 0.2294, 0.7082], ["O", 0.155, 0.8768, 0.8433], ["Ta", 0.955, 0.7755, 0.8381], ["O", 0.1686, 0.0345, 0.5251], ["O", 0.2483, 0.1171, 0.3604], ["Ta", 0.3822, 0.0589, 0.3246], ["O", 0.475, 0.7314, 0.7452], ["Ta", 0.0629, 0.9542, 0.3691], ["H", 0.4606, 0.6262, 0.2516], ["H", 0.0128, 0.5926, 0.2327], ["H", 0.9489, 0.3977, 0.1902], ["H", 0.8924, 0.3726, 0.2444], ["H", 0.2364, 0.7617, 0.8148], ["H", 0.8024, 0.7304, 0.9191], ["H", 0.5415, 0.025, 0.8403], ["H", 0.4689, 0.0719, 0.9165]]}, "definitions": "The barrier for holes is the channel's valence edge less the insulator's, and that for electrons is the insulator's conduction edge less the channel's. By our own rule, the glass's valence edge passes over one filled level for every 20 anions, which in oxides usually puts it 0.2 to 0.7 eV under the highest, and with nitrogen can put it further. Its conduction edge passes over up to as many empty levels that are spread over fewer than ten atoms.", "run_times": ["r²SCAN and HSE06 on the channel in our DFT code, 2 runs (3 to 12 atoms): 22 to 28 s each on 16 vCPUs (AMD EPYC, Intel Xeon).", "melt, quench and vibrations of the glass with PET-MAD, 6 runs (102 atoms): 2,096 to 2,597 s each on 4 vCPUs (AMD EPYC).", "r²SCAN relaxation of the glass in our DFT code, 6 runs (102 atoms): 348 to 755 s each on 16 vCPUs (AMD EPYC).", "levels of the glass in our DFT code, once with HSE06 and twice with dielectric-dependent PBE0, 6 runs (102 atoms): 241 to 563 s each on 16 vCPUs (AMD EPYC).", "melt and quench of the film with PET-MAD, 16 runs (121 atoms): 1,140 to 2,093 s each on 4 vCPUs (AMD EPYC, Intel Xeon).", "relaxation of the sheet on the film with PET-MAD and D3, 16 runs (157 atoms): 261 to 845 s each on 4 vCPUs (AMD EPYC, Intel Xeon).", "r²SCAN+rVV10 relaxation of the stack in our DFT code, 16 runs (157 atoms): 61 to 223 s each on 16 vCPUs (AMD EPYC, Intel Xeon)."]}